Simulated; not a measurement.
{"formula": "Cu6AgGa6", "space_group": "Immm", "property": "optical response and colour of a metal", "method": {"name": "r²SCAN", "program": "dft", "known_error": "In our tests on 21 metals, its reflectance near 633 nm missed the measured one by 4 percentage points in the median, but by 19 to 28 in copper, TiN and AuAl₂, and in an earlier test by 38 in VN."}, "notes": ["The spectrum is that of independent particles, without local fields or spin–orbit coupling. The free electrons' damping isn't calculated, but taken as 0.1 eV. The transitions between bands are smeared by 0.1 eV, and their lifetimes, which would smooth peaks and dips, are left out.", "A reflectance is a flat surface's at normal incidence, and the colour is that of its mirror reflection in daylight. They and ε are means over polarisations. The film is free-standing and has that mean ε, and the sunlight is AM1.5G. The sphere is far smaller than the wavelength, and a value for a range is a mean over photon energy.", "r²SCAN puts the filled d bands of Cu too high, so any transitions from them begin too low, in a true metal by some tenths of an eV.", "The lowest plasmon is taken as the first energy at which ε₁ rises through zero with an ε₂ under 2, or under 5 if that zero is sharp. The strongest peak of energy loss can lie far higher. Over 8 eV ε₁ often grazes zero, so the plasmon can be many eV wide, and another zero could have counted. Its energy hasn't been tested against measurement."], "values": {"unscreened_plasma_energy_of_free_electrons_eV": 5.19, "least_unscreened_plasma_energy_over_polarisations_eV": 4.77, "polarisation_of_plasmon_and_onset": "along b", "lowest_plasmon_eV": 14.61, "interband_onset_eV": null, "reflectance_percent": {"450 nm": 71, "550 nm": 72, "633 nm": 73, "650 nm": 74}, "permittivity_at_633_nm": {"ε1": -20, "ε2": 28}, "interband_ε2": {"0.5 eV": 119, "0.75 eV": 92, "1 eV": 72, "1.25 eV": 61, "1.5 eV": 41, "2 eV": 27, "3 eV": 12, "5 eV": 5.7}, "plasmonic_quality_−ε1/ε2_at_633_nm": 0.7, "colour_CIELAB": {"L*": 88, "a*": 1, "b*": 1, "C*": 1}, "sunlight_absorbed_by_an_opaque_piece_percent": 26, "daylight_through_a_10_nm_film_percent": 16, "width_of_hyperbolic_range_eV": 0.0, "absorption_of_a_small_sphere_in_water_um2_per_um3": {"400 to 700 nm": 11, "700 to 1350 nm": 2.5}, "mean_interband_ε2_from_800_to_2500_nm": 75}, "structure": {"cell": {"a": 5.021, "b": 8.243, "c": 8.824}, "sites": [["Cu", "4g", 0, 0.2471, 0], ["Cu", "8k", 0.25, 0.25, 0.25], ["Ag", "2b", 0, 0.5, 0.5], ["Ga", "4h", 0, 0.1527, 0.5], ["Ga", "4i", 0, 0, 0.1708], ["Ga", "4j", 0.5, 0, 0.3393]], "relaxed_in": "r²SCAN", "starting_structure": "a calculated one from the Alexandria database"}, "ground_state": {"method": "r²SCAN", "program": "dft", "energy_above_hull_meV_per_atom": 45, "magnetic_order": "none"}, "notes_on_the_results": {"notes": ["The free electrons' plasma energy is 5.19 eV (4.8 along a, 5.6 along b and 5.2 along c). The plasmon is given for light polarised along b, where the crystal conducts best. With the transitions between bands, the lowest plasmon lies at 14.61 eV, where that polarisation's ε₁ rises through zero and ε₂, with the free electrons' part, is 0.74.", "For light polarised along b, the ε₂ of the transitions between bands is already over 1 at 0.3 eV, the lowest energy that is looked at, so no onset is given. A clear window, in which it stays under 1 just above the plasmon, is looked for only where the plasmon lies under 5 eV.", "At 633 nm, depending on the polarisation, it reflects 75% along a, 70% along b and 76% along c, a contrast of 6 points.", "The absorption of a small sphere of it in water has no strong, clear peak between 0.5 and 5 eV, but rises to 92 μm² per μm³ by 5 eV. The sphere's plasmon needs ε₁ near −3.5 and a small ε₂."]}, "run_times": {"this_property": ["r²SCAN single point with independent-particle optics (13 atoms, 360 k-points, 165 bands, k·p interpolation between the k-points): 2.9 min on 4 vCPUs (AMD EPYC)."]}}